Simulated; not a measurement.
{"series": "Capture at the (+2/+1) level of v_Si in β-Si₃N₄, alone and with a neighbouring defect", "what_changes": "the neighbour", "about": "These values are gathered from the members' own records, and the series may have further members that aren't given here. A pair of members is compared in the methods that have both. The methods disagree on it if two put it in opposite orders, each by more than any stated margin, and it's otherwise too close to tell if one is within that margin. Signs are counted likewise. A percentage is null where the mean size is within the margin. Agreement between methods doesn't show that they're right.", "quantities": [{"quantity": "the level above the valence band, in eV", "methods_and_checks": ["DFT, in supercells of 120 to 224 sites, with the screened hybrid HSE06, r²SCAN with 1/ε∞ of exact exchange (DD-r²SCAN), the middle-range hybrid HISS and plain r²SCAN. Each has its own band edges and its own curves, along the line between the two charges' minima. A small v is a vacancy. HSE06's levels passed their lab check, missing 55 measured ones, mostly in Si, Ge and GaN, by 0.13 eV on average (10% of the gap), while HISS's and r²SCAN's failed it. HSE06's differences within a host missed by 0.14 eV, nearly their own mean size, its only three in oxides were about 0.4 eV too shallow, and no gate oxide or silicon nitride was checked."], "members": [{"member": "v_N–v_Si", "note": "It lies on site 1 of N's 2 kinds (3 Si at a mean 1.73 Å in the crystal). Its own record has further notes. It's outside the gap in r²SCAN. The search for starts, in HSE06 or r²SCAN, met a state well under its own lowest v_N–v_Si(+2), at this charge or another, in which the host had rearranged further or another defect had formed. That state wasn't taken as a start.", "HSE06": 0.38, "DD-r²SCAN": 1.01, "HISS": 0.95, "r²SCAN": -0.23}, {"member": "C_Si–v_Si", "note": "Its own record has further notes. It's outside the gap in r²SCAN. The search for starts, in HSE06 or r²SCAN, met a state well under its own lowest C_Si–v_Si(+2), at this charge or another, in which the host had rearranged further or another defect had formed. That state wasn't taken as a start. The search for starts, in HSE06 or r²SCAN, met a state well under its own lowest C_Si–v_Si(+1), at this charge or another, in which the host had rearranged further or another defect had formed. That state wasn't taken as a start.", "HSE06": 0.13, "DD-r²SCAN": 0.52, "HISS": 0.47, "r²SCAN": -0.45}], "agreement": {"margin": 0.03, "all methods": {"on_each_member's_sign": {"agree": 0, "disagree": 2}, "on_each_pair's_order": {"agree": 1, "disagree": 0}}, "DD-r²SCAN against HSE06": {"on_each_member's_sign": {"agree": 2, "disagree": 0}, "on_each_pair's_order": {"agree": 1, "disagree": 0}, "mean_difference": 0.51, "mean_absolute_difference_as_percent_of_the_mean_size": 200.0, "mean_absolute_difference_in_changes_between_members_as_percent_of_their_mean_size": 96.0}, "HISS against HSE06": {"on_each_member's_sign": {"agree": 2, "disagree": 0}, "on_each_pair's_order": {"agree": 1, "disagree": 0}, "mean_difference": 0.455, "mean_absolute_difference_as_percent_of_the_mean_size": 178.4, "mean_absolute_difference_in_changes_between_members_as_percent_of_their_mean_size": 92.0}, "r²SCAN against HSE06": {"on_each_member's_sign": {"agree": 0, "disagree": 2}, "on_each_pair's_order": {"agree": 1, "disagree": 0}, "mean_difference": -0.595, "mean_absolute_difference_as_percent_of_the_mean_size": 233.3, "mean_absolute_difference_in_changes_between_members_as_percent_of_their_mean_size": 12.0}}}, {"quantity": "the mean of the two charges' relaxation energies, in eV"}, {"quantity": "the classical barrier to capturing a hole, in eV, where the level is in the gap and the curves give one under 2.5", "methods_and_checks": ["DFT, in supercells of 120 to 224 sites, with the screened hybrid HSE06, r²SCAN with 1/ε∞ of exact exchange (DD-r²SCAN), the middle-range hybrid HISS and plain r²SCAN. Each has its own band edges and its own curves, along the line between the two charges' minima. A small v is a vacancy. These missed their lab check: half of 16 in HSE06 were 0.12 to 2.3 eV where the measured activation energy is under 0.09, so a high one doesn't show that the real capture is slow."], "members": [{"member": "v_N–v_Si", "note": "It lies on site 1 of N's 2 kinds (3 Si at a mean 1.73 Å in the crystal). Its own record has further notes. DD-r²SCAN's rests on an extended curve.", "HSE06": 0.05, "DD-r²SCAN": 0.01, "HISS": 0.0}, {"member": "C_Si–v_Si", "note": "Its own record has further notes."}]}]}